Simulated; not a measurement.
{"formula": "La3MgO", "space_group": "Imm2", "property": "optical response and colour of a metal", "method": {"name": "r²SCAN+rVV10", "program": "dft", "known_error": "In our tests on 21 metals, its reflectance near 633 nm missed the measured one by 4 percentage points in the median, but by 19 to 28 in copper, TiN and AuAl₂, and in an earlier test by 38 in VN."}, "notes": ["The spectrum is that of independent particles, without local fields or spin–orbit coupling. The free electrons' damping isn't calculated, but taken as 0.1 eV. The transitions between bands are smeared by 0.1 eV, and their lifetimes, which would smooth peaks and dips, are left out.", "A reflectance is a flat surface's at normal incidence, and the colour is that of its mirror reflection in daylight. They and ε are means over polarisations. The film is free-standing and has that mean ε, and the sunlight is AM1.5G. The sphere is far smaller than the wavelength, and a value for a range is a mean over photon energy.", "r²SCAN+rVV10 misplaces the f levels of La, so the transitions from or to them are unreliable.", "The lowest plasmon is taken as the first energy at which ε₁ rises through zero with an ε₂ under 2, or under 5 if that zero is sharp. The strongest peak of energy loss can lie far higher."], "structure": {"cell": {"a": 4.266, "b": 5.499, "c": 12.25}, "sites": [["La", "2a", 0, 0, 0], ["La", "2a", 0, 0, 0.4379], ["La", "2b", 0, 0.5, 0.2097], ["Mg", "2b", 0, 0.5, 0.7119], ["O", "2b", 0, 0.5, 0.019]], "relaxed_in": "r²SCAN+rVV10", "starting_structure": "a calculated one from the Alexandria database"}, "values": {"unscreened_plasma_energy_of_free_electrons_eV": 2.85, "least_unscreened_plasma_energy_over_polarisations_eV": 2.53, "polarisation_of_plasmon_and_onset": "along a", "lowest_plasmon_eV": 7.36, "interband_onset_eV": null, "reflectance_percent": {"450 nm": 51, "550 nm": 60, "633 nm": 62, "650 nm": 61}, "permittivity_at_633_nm": {"ε1": -7.6, "ε2": 17}, "interband_ε2": {"0.5 eV": 51, "0.75 eV": 34, "1 eV": 36, "1.25 eV": 30, "1.5 eV": 22, "2 eV": 16, "3 eV": 6.1, "5 eV": 3.4}, "plasmonic_quality_−ε1/ε2_at_633_nm": 0.45, "colour_CIELAB": {"L*": 82, "a*": -1, "b*": 7, "C*": 7}, "sunlight_absorbed_by_an_opaque_piece_percent": 40, "daylight_through_a_10_nm_film_percent": 33, "width_of_hyperbolic_range_eV": 0.0, "absorption_of_a_small_sphere_in_water_um2_per_um3": {"400 to 700 nm": 29, "700 to 1350 nm": 5.6}, "mean_interband_ε2_from_800_to_2500_nm": 33}, "ground_state": {"method": "r²SCAN+rVV10", "program": "dft", "energy_above_hull_meV_per_atom": 105, "magnetic_order": "none"}, "notes_on_the_results": {"notes": ["The free electrons' plasma energy is 2.85 eV (3.1 along a, 2.9 along b and 2.5 along c). The plasmon is given for light polarised along a, where the crystal conducts best. That polarisation's ε₁ first rises through zero at 0.60 eV, but with an ε₂ of 41 that is too damped to count as a plasmon. The lowest zero that is sharp, or has little loss, is the plasmon at 7.36 eV. By axis, the lowest plasmons are: 7.36 eV (a zero at 0.60 eV is too damped) along a, 6.85 eV (a zero at 0.69 eV is too damped) along b and none under 8 eV (a zero at 0.29 eV is too damped) along c.", "For light polarised along a, the ε₂ of the transitions between bands is already over 1 at 0.3 eV, the lowest energy that is looked at, so no onset is given. A clear window, in which it stays under 1 just above the plasmon, is looked for only where the plasmon lies under 5 eV.", "At 633 nm, depending on the polarisation, it reflects 62% along a, 63% along b and 60% along c, a contrast of 2 points by the unrounded values.", "The absorption of a small sphere of it in water has no strong, clear peak between 0.5 and 5 eV, but rises to 91 μm² per μm³ by 5 eV. The sphere's plasmon needs ε₁ near −3.5 and a small ε₂.", "From 0.61 eV to 1.35 eV, ε₁ is negative for one polarisation and positive for another, and that is the widest of several such stretches. But to count as hyperbolic it has to be larger in size than ε₂ in both, and no such range is 0.05 eV wide. Within that stretch it comes nearest at 0.71 eV, where ε is 11 + 43i along a, 1.4 + 31i along b and −9.2 + 33i along c.", "The remaining notes are on the crystal's structure and ground state.", "The crystal lies 105 meV per atom above another structure of this formula, one from Alexandria in space group Pm-3m."]}, "run_times": {"this_property": ["r²SCAN+rVV10 single point with independent-particle optics (5 atoms, 400 k-points, 200-point k-mesh for the optics, 102 bands, k·p interpolation between the k-points): 61 s on 4 vCPUs (AMD EPYC)."]}}